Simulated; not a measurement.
{"formula": "AlGeTe3", "space_group": "P-31m", "property": "lattice thermal conductivity", "of": {"temperature_K": 300}, "method": {"name": "the phonons' Boltzmann equation with three-phonon, four-phonon and isotope scattering, and wave-like tunnelling between branches, on forces from r²SCAN+rVV10", "program": "The DFT code, phono3py 4.13 and FourPhonon 1.3, with our own scripts for the force constants", "known_error": "In our test of r²SCAN+rVV10 near 300 K on 14 crystals of layers or chains, and none of molecules, it was typically a factor of 1.4 from the measured value, and mostly too high."}, "notes": ["The crystal is taken as perfectly ordered, and any mixing of its elements on one kind of site, as in a solid solution, would usually lower the conductivity, and greatly if their masses differ widely.", "The conductivity is a mean over directions, for the perfect lattice as it is at 0 K, whether or not that survives to this temperature.", "The force constants were fitted to the forces in 96 randomly displaced supercells, with Born charges found by perturbation theory with r²SCAN.", "Across weak bonds the value is the least sure: in three layered crystals, other random supercells moved it by 11 to 24%, and the ratio of the best direction to the worst by up to 37%.", "The strongest bonds set the cubic forces' share, which says little of a loosely held atom.", "The carriers' medians are weighted by the heat that each mode carries, and that of the free path needn't be the product of the other two. These medians follow whichever modes still carry the heat, so more scattering can raise them.", "The carriers' speed along a direction is only its part that way, and the figures that name no direction are of the mean.", "Branches are counted from the lowest at each wavevector.", "The phonons' mesh has 1,089 wavevectors, and a listed mode's share of the heat is that of all its equivalent wavevectors together. The modes nearest Γ also stand for the longer waves that the mesh misses, so their shares, and those of the lowest frequencies, depend on the mesh.", "Tunnelling between branches is in the conductivity, and is left out of the shares of the heat and of the medians.", "Wavevectors q are in the reciprocal axes of the conventional cell.", "The values leave out spin–orbit coupling.", "The remaining notes are on the crystal's structure and ground state.", "The gap in r²SCAN+rVV10 is typically 20 to 30% too narrow, by our tests.", "With spin–orbit coupling a gap in r²SCAN+rVV10 is usually too narrow, so it needn't be nearer the real one than the gap without."], "values": {"conductivity_W_per_m_K": 3.7, "conductivity_by_axis_W_per_m_K": {"a": 5.0, "b": 5.0, "c": 1.1}, "isotopically_pure_conductivity_W_per_m_K": 3.8, "conductivity_in_100_nm_grains_W_per_m_K": 2.4, "conductivity_by_axis_within_one_100_nm_grain_W_per_m_K": {"a": 3.3, "b": 3.3, "c": 0.51}, "frequency_below_which_heat_is_carried_in_100_nm_grains_cm-1": {"50%": 43, "90%": 81}, "percent_of_heat_by_the_lowest_three_branches_in_100_nm_grains": 71, "lattice_thermal_diffusivity_mm2_per_s": 2.8, "isochoric_heat_capacity_MJ_per_m3_K": 1.32, "heat_carriers": {"median_free_path_nm": 44, "median_speed_km_per_s": 2.0, "median_lifetime_ps": 20, "percent_of_heat_capacity_that_carries_half_the_heat": 1.5}, "heat_carriers_along_the_best_direction": {"median_speed_km_per_s": 1.8, "median_lifetime_ps": 18, "percent_of_heat_capacity_that_carries_half_the_heat": 1.0}, "heat_carriers_along_the_worst_direction": {"median_speed_km_per_s": 1.3, "median_lifetime_ps": 57, "percent_of_heat_capacity_that_carries_half_the_heat": 0.12}, "frequency_below_which_heat_is_carried_cm-1": {"50%": 37, "90%": 72}, "percent_of_heat_by_frequency_cm-1": {"0 to 20": 15, "20 to 30": 25, "30 to 40": 16, "40 to 50": 12, "50 to 60": 12, "60 to 70": 9, "70 to 80": 4, "80 to 90": 3, "over 90": 4}, "percent_of_heat_by_branch": {"1": 19, "2": 24, "3": 37, "4": 2, "5": 7, "6": 2, "7 to 30": 10}, "modes_that_carry_the_most_heat": [{"branch": 3, "at": "q = (1/11, 0, 1/9)", "equivalent_wavevectors": 12, "frequency_cm-1": 22, "speed_km_per_s": 3.9, "lifetime_ps": 57, "percent_of_heat": 5.9}, {"branch": 3, "at": "q = (1/11, 0, 0)", "equivalent_wavevectors": 6, "frequency_cm-1": 21, "speed_km_per_s": 4.1, "lifetime_ps": 69, "percent_of_heat": 4.3}, {"branch": 2, "at": "q = (1/11, 0, 1/9)", "equivalent_wavevectors": 12, "frequency_cm-1": 14, "speed_km_per_s": 2.4, "lifetime_ps": 67, "percent_of_heat": 2.6}, {"branch": 1, "at": "q = (1/11, 0, 1/9)", "equivalent_wavevectors": 12, "frequency_cm-1": 12, "speed_km_per_s": 1.8, "lifetime_ps": 120, "percent_of_heat": 2.6}, {"branch": 2, "at": "q = (1/11, 0, 0)", "equivalent_wavevectors": 6, "frequency_cm-1": 13, "speed_km_per_s": 2.5, "lifetime_ps": 81, "percent_of_heat": 1.9}, {"branch": 3, "at": "q = (0, 0, 1/9)", "equivalent_wavevectors": 2, "frequency_cm-1": 12, "speed_km_per_s": 2.2, "lifetime_ps": 220, "percent_of_heat": 1.5}, {"branch": 3, "at": "q = (1/11, 0, 2/9)", "equivalent_wavevectors": 12, "frequency_cm-1": 25, "speed_km_per_s": 2.6, "lifetime_ps": 36, "percent_of_heat": 1.5}, {"branch": 3, "at": "q = (2/11, 0, 1/9)", "equivalent_wavevectors": 12, "frequency_cm-1": 41, "speed_km_per_s": 3.6, "lifetime_ps": 22, "percent_of_heat": 1.5}], "heat_capacity_weighted_anharmonic_linewidth_percent_of_frequency": 2.4, "cubic_forces_at_classical_thermal_displacements_percent_of_harmonic": 18, "four_phonon_percent_of_heat_carrying_phonons_scattering": 5, "tunnelling_percent_of_conductivity": 4}, "structure": {"cell": {"a": 6.935, "c": 7.166}, "sites": [["Al", "2c", "1/3", "2/3", 0], ["Ge", "2e", 0, 0, 0.1662], ["Te", "6k", 0.3623, 0, 0.2469]], "relaxed_in": "r²SCAN+rVV10", "starting_structure": "a calculated one, made by putting other elements into a structure from the Materials Project or the Crystallography Open Database and relaxing it with the learned potential PET-OMat"}, "ground_state": {"method": "r²SCAN+rVV10", "program": "dft", "energy_above_hull_meV_per_atom": 0, "magnetic_order": "none"}, "notes_on_the_results": {"notes": ["The conductivity would be 6% higher without four-phonon scattering, and 3% lower in the relaxation-time approximation.", "Our own correction for the longest sound waves, which phono3py's mesh samples poorly, gives 8% of the conductivity.", "The grains' walls are taken to scatter every phonon. The conductivity in grains includes 0.14 W/(m K) of tunnelling, which was calculated again with the walls' scattering added to the modes' widths. The values by axis within one grain include tunnelling.", "Tunnelling isn't calculated again for the mean values without four-phonon scattering and with one isotope of each element, but is held at 0.14 W/(m K).", "By the fitted force constants, the lowest optical mode at Γ is 62 cm⁻¹, with 58% of its kinetic energy on Ge and 38% on Te; and the lowest mode of the waves that double the cell, at A, is 16 cm⁻¹, moving the atoms mostly perpendicular to c, with 79% of its kinetic energy on Te and 15% on Ge. Under 40 cm⁻¹ the fit can be off by tens of cm⁻¹, and can hide a weak instability. A mode can be low because its atoms are heavy, so these shares needn't show which atom is held most loosely.", "A separate calculation of its harmonic spectrum, by frozen waves, found no imaginary mode at its own wavevectors."]}, "run_times": {"this_property": ["Drawing of randomly displaced supercells: 2 s on 4 vCPUs (AMD EPYC).", "r²SCAN+rVV10 single point, 100 runs: from 7 s (30 atoms, 2×2×2 k-mesh) to 24 s (50 atoms, 9 k-points) on 16 vCPUs (AMD EPYC), summing to 24 min.", "r²SCAN DFPT permittivity and Born charges with their ground state (10 atoms, 96 k-points, 375-point k-mesh for the density and further k-points of its own for the field's response): 4.2 min on 4 vCPUs (Intel Xeon 6975P-C).", "phono3py and FourPhonon, phonon Boltzmann transport with three-phonon scattering and randomly sampled four-phonon processes, after a fit of force constants to given forces (10 atoms, 1,089 three-phonon q-points): 6.8 min on 16 vCPUs (Intel Xeon).", "Together these used 8.4 vCPU-hours."]}}